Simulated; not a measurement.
{"formula": "Mg2Ge3O8", "space_group": "C2/m", "property": "point defect", "of": {"defect": "Al on Mg's site"}, "method": {"name": "r²SCAN supercell at one k-point, searched from several starting structures in PBEsol, corrected for its size, and set against HSE06's band edges", "program": "VASP 6.6.1, with our DFT code for the band edges and the permittivity, and pydefect 0.10.1 for the correction", "known_error": "Twenty donors' levels were 0.15 eV from measured ones on average, but the seven deeper than 0.1 eV were 0.4 off and the worst 1.4; formation energies were 0.5 eV off for Schottky and Frenkel pairs, nearly all in halides, and a like calculation of neutral oxygen vacancies was 0.8 eV off."}, "notes": ["Charges from +1 to −1 were calculated, in a supercell of 78 atoms whose images lie 9.8 Å apart. There, at one mean-value k-point, away from Γ, VASP relaxed eleven defect structures with PBEsol, and then, with r²SCAN, the best at each charge that the defect held. A relaxation stops, often at its first step in the second functional, once it is predicted to gain under 4 meV more in the first or 8 meV in the second, and that gain is counted. One that runs out of steps may have up to 50 meV left. The size correction (after Kumagai and Oba) uses a static permittivity of 7.5 to 10.8 by axis.", "The remaining notes are on the crystal's structure and ground state.", "The gap in r²SCAN is typically 20 to 30% too narrow, by our tests."], "caution": "Some of these results are doubtful; see the notes after them.", "values": {"host_band_gap_eV": 5.32, "stable_charges": [1, 0], "further_charges_may_be_stable": true, "transition_levels": [{"charges": "+1/0", "above_valence_band_eV": null, "below_conduction_band_eV": null}], "formation_energy_with_fermi_level_at_valence_band_top_eV": {"+1": -2.67, "0": null, "-1": 7.99}, "formation_energy_with_fermi_level_in_mid_gap_eV": -0.01, "growth_for_these_energies": {"favours_the_defect": "most", "chemical_potentials_from_elements_at_0_K_eV": {"Al": -4.23, "Mg": -3.58}, "in_equilibrium_with": ["the phases into which the crystal would decompose, in its place", "elemental Ge", "solid GeO₂ from the Materials Project", "solid MgGeO₃ from the Materials Project", "solid Al₂GeO₅ (structure by analogy)"]}, "unpaired_electrons": {"+1": 0, "0": 1}}, "structure": {"cell": {"a": 9.912, "b": 5.691, "c": 4.882, "beta": 102.67}, "sites": [["Mg", "4i", 0.2874, 0, 0.8953], ["Ge", "2a", 0, 0, 0], ["Ge", "4h", 0, 0.2603, 0.5], ["O", "4i", 0.0999, 0, 0.3728], ["O", "4i", 0.3946, 0, 0.5992], ["O", "8j", 0.1135, 0.2262, 0.8697]], "relaxed_in": "r²SCAN", "starting_structure": "a calculated one from the Alexandria database"}, "ground_state": {"method": "r²SCAN", "program": "our DFT code", "energy_above_hull_meV_per_atom": 37, "magnetic_order": "none"}, "notes_on_the_results": {"notes": ["Aligned by the mean electrostatic potential, HSE06's valence-band top lies 0.87 eV below r²SCAN's, and its conduction-band bottom 0.32 eV above r²SCAN's, whose gap is 4.13 eV with the supercell's settings. Unless it is said below, a deep level stays put while those edges move, so its depth changes by that edge's shift.", "It isn't known whether the defect can turn negative.", "At a charge of +1, it has 5 O at 1.84 to 2.00 Å, where Mg had 5 O at 1.97 to 2.13 Å. At a charge of 0 the defect has the localised electron. 39% of its orbital is on one Ge, with 51% in all on six O nearby. The Ge's 6 bonds to O, of 1.84 to 1.98 Å, lengthen by between 0.04 and 0.32 Å.", "These energies put the crystal 37 meV per atom above its competing phases of other formulas, so it is taken as level with them, which narrows the chemical potentials' range or fixes them.", "The following capture's numbers are only for information, and aren't settled, since the energy of one of its two charges isn't. At a charge of 0 the defect can capture a hole from the valence-band top, which frees 4.97 eV. The atoms then move, by 2.4 amu^½ Å in mass-weighted distance, and give 1.90 eV to phonons, so the emission peaks at 3.07 eV. Of that relaxation, 0.38 eV is the correction for the cell's size, mostly for the ions' polarisation beyond it. The motion and its forces are only those within the cell. By the forces that set off that motion, the phonons' mean energy is 62 meV, and so the Huang–Rhys factor is 31. That makes the band 0.81 eV wide at half its height in the cold, and 0.88 eV at 300 K. The two states' parabolas cross 1.2 eV up, which is the classical barrier to capture without light. Any error in HSE06's gap passes into these energies.", "At a charge of −1 the extra electrons spread widely from each of the search's usual starting structures that settled in PBEsol, whose conduction band lies too low. So four distorted starting structures were relaxed again at a k-point where that band lies 0.98 eV higher. The lowest structure that kept those electrons localised was relaxed in r²SCAN at the usual k-point, and kept them there too.", "At a charge of 0 the electron is loosely trapped. In our tests such ones came out up to 1.1 eV deeper than in HSE06, so that charge's energy and levels aren't settled.", "These numbers aren't settled, and are only for information. With the Fermi level at the valence-band top, the formation energy came out at 2.30 eV at a charge of 0. A localised carrier's energy is from an orbital of the distorted cell without it, and moves with its band edge from r²SCAN to HSE06. Counted from the valence-band top, the runs put the level (+1/0) at 4.97 eV.", "O₂ is taken as no richer than at 1000 K and 1 bar, and all else is at 0 K. With the Fermi level less than 2.67 eV above the valence-band top its energy is below zero, so it would form until it had pushed the Fermi level back.", "Only the nearest neighbours are listed, so longer bonds may be left out. HSE06 often makes so wide a gap too narrow, by a few tenths of an eV or, in the widest, by over 2 eV, so levels may lie further from one edge or both than is given, and one just inside the true gap may be missed. The edges' error also passes into the formation energies of charged states, and of those with a shallow or localised carrier."]}, "run_times": {"this_property": ["Our DFT code, r²SCAN single point (13 atoms, 64 k-points): 5 s on 4 vCPUs (AMD EPYC 9R45).", "Our DFT code, HSE06 single point with band energies (13 atoms, 48 k-points, bands at 1 k-point): 29 s on 16 vCPUs (AMD EPYC).", "Our DFT code, r²SCAN single point with band energies (13 atoms, 150 k-points, bands at 4 k-points): 8 s on 4 vCPUs (Intel Xeon Platinum 8488C).", "Our DFT code, r²SCAN DFPT Γ-point phonons, permittivity and Born charges with their ground state (13 atoms, 64 k-points, further k-points of its own for the field's response): 82 s on 4 vCPUs (Intel Xeon Platinum 8259CL).", "pydefect, finite-size charge corrections, 18 runs: 2 s each on 4 vCPUs (AMD EPYC), summing to 36 s.", "Its runs, timed or not, include those on the perfect crystal, and any on an element, but not those behind its hull of competing phases."]}}